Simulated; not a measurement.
{"formula": "Cu2MgSiTe4", "space_group": "I-42m", "property": "point defect", "of": {"defect": "F on Te's site"}, "method": {"name": "r²SCAN+rVV10 supercell at one k-point, searched from several starting structures in PBEsol, corrected for its size, and set against HSE06's band edges", "program": "VASP 6.6.1, with our DFT code for the band edges and the permittivity, and pydefect 0.10.1 for the correction", "known_error": "Twenty donors' levels were 0.15 eV from measured ones on average, but the seven deeper than 0.1 eV were 0.4 off and the worst 1.4; formation energies were 0.5 eV off for Schottky and Frenkel pairs, nearly all in halides, and a like calculation of neutral oxygen vacancies was 0.8 eV off."}, "notes": ["Charges from +1 to −1 were calculated, in a supercell of 48 atoms whose images lie 11.3 Å apart. There, at one mean-value k-point, away from Γ, VASP relaxed eleven defect structures with PBEsol, and then, with r²SCAN+rVV10, the best at each charge that the defect held. A relaxation stops, often at its first step in the second functional, once it is predicted to gain under 4 meV more in the first or 8 meV in the second, and that gain is counted. One that runs out of steps may have up to 50 meV left. The size correction (after Kumagai and Oba) uses a static permittivity of 10.5 to 11.1 by axis.", "F₂ is taken as no richer than at 1000 K and 1 bar, and all else is at 0 K.", "Only the nearest neighbours are listed, so longer bonds may be left out.", "The remaining notes are on the crystal's structure and ground state.", "r²SCAN+rVV10 puts Cu's and Ag's filled d levels too high, so such a compound's gap is typically 0.6 to 1.1 eV too narrow, and can close.", "With spin–orbit coupling a gap in r²SCAN+rVV10 is usually too narrow, so it needn't be nearer the real one than the gap without."], "structure": {"cell": {"a": 6.11, "c": 11.741}, "sites": [["Cu", "4d", 0, 0.5, 0.25], ["Mg", "2a", 0, 0, 0], ["Si", "2b", 0, 0, 0.5], ["Te", "8i", 0.232, 0.232, 0.3667]], "relaxed_in": "r²SCAN+rVV10", "starting_structure": "a calculated one, made by putting other elements into a structure from the Materials Project or the Crystallography Open Database and relaxing it with the learned potential PET-OMat"}, "values": {"host_band_gap_eV": 1.56, "stable_charges": [1, -1], "transition_levels": [{"charges": "+1/-1", "above_valence_band_eV": 0.76, "below_conduction_band_eV": 0.81}], "formation_energy_with_fermi_level_at_valence_band_top_eV": {"+1": 2.02, "-1": 3.53}, "formation_energy_with_fermi_level_in_mid_gap_eV": 2.75, "growth_for_these_energies": {"favours_the_defect": "most", "chemical_potentials_from_elements_at_0_K_eV": {"F": -4.85, "Te": -0.15}, "in_equilibrium_with": ["the phases into which the crystal would decompose, in its place", "solid Cu₄Si from our own calculations", "solid MgTe from the Materials Project", "solid Si₂Te₃ from our own calculations", "solid Cu₃SiTe₄ from Alexandria", "solid MgF₂ from the Materials Project"]}}, "ground_state": {"method": "r²SCAN+rVV10", "program": "our DFT code", "energy_above_hull_meV_per_atom": 25, "magnetic_order": "none"}, "notes_on_the_results": {"notes": ["Aligned by the mean electrostatic potential, HSE06's valence-band top lies 0.45 eV below r²SCAN+rVV10's, and its conduction-band bottom 0.08 eV above r²SCAN+rVV10's, whose gap is 1.02 eV with the supercell's settings. These values leave out spin–orbit coupling, which narrows the ground state's gap by 0.15 eV. Unless it is said below, a deep level stays put while those edges move, so its depth changes by that edge's shift.", "The level (+1/−1) takes more than one electron at once (negative U), and there the charge 0 lies 0.69 eV higher by a hydrogen-like estimate.", "At a charge of +1, it has 1 Si at 1.74 Å and 1 Mg at 2.11 Å, where Te had 1 Si at 2.54 Å, 2 Cu at 2.56 Å and 1 Mg at 2.80 Å (of which 2 Cu are now 3.98 to 4.02 Å away), and lies 1.1 Å off the site. At a charge of −1, it has 1 Mg at 1.82 Å and 1 Cu at 2.12 Å, where Te had 1 Si at 2.54 Å, 2 Cu at 2.56 Å and 1 Mg at 2.80 Å (of which 1 Cu is now 3.45 Å away and 1 Si is now 3.36 Å away), and lies 1.2 Å off the site, and one Mg atom has moved 1.1 Å towards the defect's site.", "These energies put the crystal 25 meV per atom above its competing phases of other formulas, which is within the functional's error, so it is taken as level with them, which narrows the chemical potentials' range or fixes them."]}, "run_times": {"this_property": ["Our DFT code, r²SCAN single point, 2 runs (8 atoms): 13 s (75 k-points) and 15 s (200 k-points) on 4 vCPUs (Intel Xeon).", "Our DFT code, r²SCAN single point with band energies, 3 runs (8 atoms): from 6 s (75 k-points, bands at 14 k-points) to 10 s (75 k-points, bands at 49 k-points) on 4 vCPUs, summing to 24 s.", "Our DFT code, HSE06 single point with band energies (8 atoms, 75 k-points, bands at 4 k-points): 74 s on 16 vCPUs (AMD EPYC).", "Our DFT code, r²SCAN DFPT Γ-point phonons, permittivity and Born charges with their ground state (8 atoms, 5×5×5 k-mesh, further k-points of its own for the field's response): 60 s on 16 vCPUs (AMD EPYC).", "pydefect, finite-size charge corrections, 10 runs: 2 to 3 s each on 4 vCPUs (AMD EPYC), summing to 21 s.", "Its runs, timed or not, include those on the perfect crystal, and any on an element, but not those behind its hull of competing phases."]}}